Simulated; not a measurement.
{"formula": "CaInSnBi", "space_group": "Pmmm", "property": "orbital make-up of the electronic states", "method": {"name": "r²SCAN+rVV10, with Löwdin's projections of the states", "program": "our DFT code", "known_error": "In our tests on 61 crystals, our DFT code and VASP agreed within 0.05 eV on a centre and 1 point on a share nine times in ten, but another choice of orbitals often changes a share by 10 to 60% of itself, and typically moves a centre by 0.1 eV, or by 0.3 for an early metal's d and 0.7 for a metal's p."}, "notes": ["Our DFT code projects the states on free atoms' orbitals, made orthogonal by Löwdin's method, and our own script averages over energy, so counts and shares are approximate.", "A shell's centre is the mean energy of the middle 80% of its filled states, over all its element's atoms, and its marks are the means around their 10% and 90% points. Its count includes its share of the bonds, so a formally empty shell has one too.", "Energies are from the Fermi level, and states are counted down to −17 eV. A shell may have gaps between its marks, so its centre is a mean and needn't be a level. Weight in a distant band can pull a mark far out, and the centre too.", "Densities of states are of both spins, and are converged to about 5%, except beside narrow peaks and in dips. Those at the Fermi level are averaged over about 0.1 eV, so beside a steep edge they take in its tail.", "The rest of the states lies in shells that aren't named, such as most elements' outer s, or in no orbital, as between the atoms. Most metals' empty p shells aren't projected on, so their neighbours' counts and shares take in part of that weight.", "The empty d shell of Ca is projected on for the shares, and not for the counts.", "The d shell of Ca is wide enough to take in part of the neighbours' states, so its weight at the Fermi level can be too high.", "These states are calculated without spin–orbit coupling, which would split Bi 6p, In 5p and Sn 5p."], "values": {"filled_shells": {"In 5s": {"electrons_per_atom": 1.5, "centre_eV": -4.82, "lower_mark_eV": -7.7, "upper_mark_eV": -0.9}, "In 5p": {"electrons_per_atom": 2.0, "centre_eV": null, "lower_mark_eV": null, "upper_mark_eV": -0.6}, "Sn 5s": {"electrons_per_atom": 1.7, "centre_eV": -6.81, "lower_mark_eV": -8.7, "upper_mark_eV": -2.0}, "Sn 5p": {"electrons_per_atom": 2.7, "centre_eV": -2.7, "lower_mark_eV": -6.8, "upper_mark_eV": -0.5}, "Bi 6s": {"electrons_per_atom": 1.8, "centre_eV": -10.98, "lower_mark_eV": -11.8, "upper_mark_eV": -5.3}, "Bi 6p": {"electrons_per_atom": 3.5, "centre_eV": -2.76, "lower_mark_eV": -6.2, "upper_mark_eV": -0.8}}, "states_at_the_fermi_level_per_eV_per_atom": 0.45, "mean_states_per_eV_per_atom_in_ranges_from_the_fermi_level": {"−1.5 to 0 eV": 0.44, "−0.3 to 0 eV": 0.48, "0 to 0.3 eV": 0.41, "0 to 1.5 eV": 0.46}, "shares_at_the_fermi_level_percent": {"Sn 5p": 29, "Bi 6p": 20, "In 5p": 17, "Ca 3d": 16, "In 5s": 9, "Sn 5s": 3, "Bi 6s": 3, "the rest": 4}, "states_at_the_fermi_level_per_eV_per_atom_of_its_element": {"Ca 3d": 0.28, "In 5s": 0.16, "In 5p": 0.3, "Sn 5s": 0.059, "Sn 5p": 0.51, "Bi 6s": 0.045, "Bi 6p": 0.36}}, "structure": {"cell": {"a": 4.679, "b": 4.699, "c": 5.01}, "sites": [["Ca", "1a", 0, 0, 0], ["In", "1g", 0, 0.5, 0.5], ["Sn", "1d", 0.5, 0, 0.5], ["Bi", "1f", 0.5, 0.5, 0]], "relaxed_in": "r²SCAN+rVV10", "starting_structure": "a calculated one from the Alexandria database"}, "ground_state": {"method": "r²SCAN+rVV10", "program": "our DFT code", "energy_above_hull_meV_per_atom": 67, "magnetic_order": "none"}, "notes_on_the_results": {"notes": ["Part of In 5p lies far down, among the s bands, which pull its lower mark down to −9.5 eV, and can pull its centre too, which comes out at −3.27 eV, so neither is given as a value.", "Within 1.5 eV of the Fermi level the density of states, per eV and atom and averaged over about 0.1 eV, is highest (0.57) at +1.45 eV. Within 1.5 eV of the Fermi level it is lowest (0.39) at −0.95 eV."]}, "run_times": {"this_property": ["Our DFT code, r²SCAN+rVV10 single point with density of states, 2 runs (4 atoms, 448 k-points, 2,548-point k-mesh for the density of states): 15 to 18 s each on 16 vCPUs (AMD EPYC).", "Of these, the runs added for the analysis of the shells (methods run: r²SCAN+rVV10) used 4.0 vCPU-minutes.", "Of these, the runs added for the analysis of the Fermi level (methods run: r²SCAN+rVV10) used 4.8 vCPU-minutes.", "A calculation may also rest on runs that weren't added for it."]}}